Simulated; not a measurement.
{"formula": "Cu12Sb4S13", "space_group": "I-43m", "property": "relaxed structure and ground state", "method": {"name": "vdW-DF-cx", "program": "VASP 6.6.1", "in_general": "The crystal is relaxed with density functional theory in VASP, a plane-wave PAW code, using vdW-DF-cx, a nonlocal van der Waals functional, with spin. DFT starts from a learned potential's guess (PET-MAD or PET-OMat) where that lies near the starting structure, and from the starting structure too where the guess goes far. A few collinear magnetic orders are tried wherever a moment survives, and the relaxation keeps the starting symmetry unless such an order lowers it. All this is at 0 K, for perfectly ordered crystals, without zero-point energy, spin–orbit coupling or a Hubbard U. VASP gives the energies, forces and stresses, and our own optimiser moves the atoms and the cell, with the stress corrected for the finite cutoff."}, "structure": {"cell": {"a": 10.232}, "sites": [["Cu", "12d", 0.25, 0.5, 0], ["Cu", "12e", 0.2218, 0, 0], ["Sb", "8c", 0.2243, 0.2243, 0.2243], ["S", "2a", 0, 0, 0], ["S", "24g", 0.1166, 0.1166, 0.6348]], "relaxed_in": "vdW-DF-cx", "starting_structure": "a measured one from the Crystallography Open Database", "before_relaxation": {"space_group": "I-43m", "cell": {"a": 10.329}, "sites": [["Cu", "12d", 0.25, 0.5, 0], ["Cu", "12e", 0.2178, 0, 0], ["Sb", "8c", 0.2313, 0.2313, 0.2313], ["S", "2a", 0, 0, 0], ["S", "24g", 0.116, 0.116, 0.6369]]}}, "values": {"volume_Å3_per_atom": 18.47, "density_g_per_cm3": 5.17, "formation_energy_eV_per_atom": -0.248, "band_gap_eV": 0.0, "magnetic_order": "none"}, "measured": ["Measured at 295 K: a = 10.329 Å (Pfitzner et al., Acta Crystallographica B, 1997; COD 2101864). The relaxed volume is 2.8% smaller. In the measured cell, the relaxed fractional coordinates put every atom within 0.13 Å of its measured place."], "notes_on_the_results": {"notes": ["Relaxed Cu₁₂Sb₄S₁₃: space group I-43m, 29 atoms in the primitive cell, 18.47 Å³ per atom, 5.17 g/cm³", "Neighbours: Cu1 has 4 S at 2.28 Å [CuS₄ tetrahedron]. Cu2 has 3 S (2 at 2.24 and 1 at 2.27 Å) [distorted CuS₃ trigonal plane]. Sb has 3 S at 2.48 Å [SbS₃ trigonal pyramid]. S1 has 6 Cu at 2.27 Å. S2 has 3 Cu (1 at 2.24 and 2 at 2.28 Å) and 1 Sb at 2.48 Å. The shortest Cu–Cu distance is 3.21 Å and Cu–Sb 3.25 Å.", "Formation energy: −0.248 eV per atom, from fcc Cu (space group Fm-3m), rhombohedral Sb (space group R-3m) and orthorhombic S₈ (space group Fddd).", "Magnetism: no moments. No lower state came from starting with parallel spins.", "Band gap (vdW-DF-cx): none, so it is a metal. Its Fermi level lies about 0.1 eV below a gap of about 1.0 eV, with 2 holes between them for every 29 atoms. The density of states at the Fermi level, averaged over about 0.1 eV, is 0.84 per eV per atom."]}, "run_times": {"this_calculation": ["VASP, vdW-DF-cx single point, 4 runs (29 atoms): from 62 s (4×4×4 k-mesh, light settings) to 3.3 min (4×4×4 k-mesh, spin-polarised, light settings) on 32 vCPUs, summing to 8.8 min.", "The learned potential PET-OMat, finite-difference Hessian to precondition DFT's relaxation (29 atoms): 7 s on 4 vCPUs (Intel Xeon).", "VASP, vdW-DF-cx relaxation (29 atoms, 32 k-points, 3 steps): 4.1 min on 32 vCPUs (AMD EPYC).", "VASP, vdW-DF-cx single point with band energies (29 atoms, 5×5×5 k-mesh, bands at 19 k-points): 5.1 min on 32 vCPUs (Intel Xeon).", "Together these used 9.6 vCPU-hours."]}}